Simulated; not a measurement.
{"formula": "WTeSe", "space_group": "P-3m1", "property": "electric field gradients and quadrupole couplings", "method": {"name": "r²SCAN+rVV10", "program": "dft", "known_error": "In our tests on 74 crystals, 83 quadrupole couplings of various elements lay typically 10% from the measured ones, and within 25% four times in five, though small ones can be far off."}, "notes": ["The gradients are for atoms at rest. Vzz is the tensor's principal value of largest size. A site's number counts its element's sites in the structure's order.", "Spin–orbit coupling is left out, which can move the gradients at and beside W and Te. In our tests it moved some heavy elements' by next to nothing, and Bi's in Bi₂Se₃ by over half.", "We haven't compared a gradient at W1 and W2 with measurement, so the known error doesn't cover it.", "The remaining notes are on the crystal's structure and ground state.", "Without spin–orbit coupling, a narrow gap in r²SCAN+rVV10 of a compound of Sb, Te, Hg or Tl can be too wide as well as too narrow.", "With spin–orbit coupling a gap in r²SCAN+rVV10 is usually too narrow, so it needn't be nearer the real one than the gap without."], "values": {"sites": {"W1": {"Vzz_1e21_V_per_m2": -20.3, "asymmetry": 0.0}, "W2": {"Vzz_1e21_V_per_m2": -14.1, "asymmetry": 0.0}, "Te1": {"Vzz_1e21_V_per_m2": -15.3, "asymmetry": 0.0}, "Te2": {"Vzz_1e21_V_per_m2": -15.0, "asymmetry": 0.0}, "Se1": {"Vzz_1e21_V_per_m2": -10.1, "asymmetry": 0.0, "Vzz_axis": "along c"}, "Se2": {"Vzz_1e21_V_per_m2": -10.3, "asymmetry": 0.0, "Vzz_axis": "along c"}}}, "structure": {"cell": {"a": 3.412, "c": 27.419}, "sites": [["W", "2d", "1/3", "2/3", 0.1181], ["W", "2d", "1/3", "2/3", 0.632], ["Te", "2d", "1/3", "2/3", 0.3005], ["Te", "2d", "1/3", "2/3", 0.4355], ["Se", "2d", "1/3", "2/3", 0.8225], ["Se", "2d", "1/3", "2/3", 0.9412]], "relaxed_in": "r²SCAN+rVV10", "starting_structure": "a calculated one from the Alexandria database"}, "ground_state": {"method": "r²SCAN+rVV10", "program": "dft", "energy_above_hull_meV_per_atom": 50, "magnetic_order": "none"}, "notes_on_the_results": {"notes": ["By Löwdin's projections, Se1's p orbital along the axis of Vzz holds 1.53 electrons, and the two across it 1.39 each on average; Se2's p orbital along the axis of Vzz holds 1.53 electrons, and the two across it 1.39 each on average. These counts move charge from anions to cations, so they compare only between sites with like neighbours, and to about 0.03 electron. In our tests an imbalance of under 0.2 electron followed the gradient poorly.", "The remaining notes are on the crystal's structure and ground state.", "Another structure of this formula, one from Alexandria in space group C2/m, lies 34 meV per atom below the crystal."]}, "run_times": {"this_property": ["r²SCAN+rVV10 single point with electric field gradients (12 atoms, 144 k-points): 27 s on 4 vCPUs (AMD EPYC).", "r²SCAN+rVV10 single point (12 atoms, 144 k-points): 38 s on 4 vCPUs (AMD EPYC).", "Together these used 4.3 vCPU-minutes."]}}